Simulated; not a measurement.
{"formula": "C17H13F4NO", "space_group": "P-1", "property": "spin–orbit splittings at the band edges", "method": {"name": "r²SCAN with spin–orbit coupling", "program": "dft", "known_error": "In our tests on 11 semiconductors with no atom heavier than tellurium, r²SCAN's split-off energies were typically 5% under the measured ones (in Carrier and Wei, arXiv:cond-mat/0403409), while its gaps are usually too narrow, and its spin splittings have had only one test against measurement (Sakano et al., arXiv:1205.3005)."}, "notes": ["The bands, and so the gap, were made self-consistent with spin–orbit coupling, with no atom moved.", "The crystal has an inversion, which with time reversal keeps every level twofold, so no band's spins are split.", "Coordinates of k are in the reciprocal axes of the conventional cell.", "The remaining notes are on the crystal's structure and ground state.", "In a crystal of molecules, the gap in r²SCAN+rVV10 was typically 35 to 45% narrower than by G₀W₀ in our tests."], "values": {"r²SCAN_gap_without_the_coupling_eV": 2.9, "r²SCAN_gap_with_the_coupling_eV": 2.9, "valence_top_at": "zone-boundary point k = (0, 0.5, 0.5)", "conduction_bottom_at": "near k = (0.17, −0.17, 0.17)", "valence_spin_splitting_meV": 0, "valence_spin_splitting_coefficient_α_eV_Å": 0, "conduction_spin_splitting_meV": 0, "conduction_spin_splitting_coefficient_α_eV_Å": 0}, "structure": {"cell": {"a": 6.909, "b": 9.869, "c": 10.273, "alpha": 74.52, "beta": 87.88, "gamma": 78.48}, "sites": [["C", "2i", 0.0322, 0.0348, 0.307], ["C", "2i", 0.1374, 0.5271, 0.814], ["C", "2i", 0.1457, 0.5264, 0.6795], ["C", "2i", 0.1594, 0.3966, 0.9108], ["C", "2i", 0.1761, 0.4016, 0.6379], ["C", "2i", 0.1886, 0.2681, 0.8731], ["C", "2i", 0.1973, 0.2722, 0.736], ["C", "2i", 0.2147, 0.0234, 0.2202], ["C", "2i", 0.2104, 0.1299, 0.9755], ["C", "2i", 0.2587, 0.8827, 0.182], ["C", "2i", 0.2862, 0.7527, 0.2803], ["C", "2i", 0.2774, 0.8838, 0.0456], ["C", "2i", 0.3287, 0.6237, 0.2446], ["C", "2i", 0.3184, 0.7538, 0.0103], ["C", "2i", 0.3432, 0.6245, 0.1092], ["C", "2i", 0.3871, 0.1653, 0.3447], ["C", "2i", 0.4018, 0.0393, 0.2864], ["H", "2i", -0.0032, 0.139, 0.329], ["H", "2i", 0.0918, 0.9788, 0.7476], ["H", "2i", 0.0559, 0.9517, 0.4025], ["H", "2i", 0.1132, 0.6277, 0.8415], ["H", "2i", 0.1551, 0.3938, 0.0167], ["H", "2i", 0.1807, 0.4063, 0.5314], ["H", "2i", 0.2189, 0.1729, 0.7067], ["H", "2i", 0.2752, 0.7509, 0.3862], ["H", "2i", 0.3511, 0.523, 0.3224], ["H", "2i", 0.3313, 0.7568, 0.904], ["H", "2i", 0.3761, 0.5241, 0.081], ["H", "2i", 0.4488, 0.9437, 0.3694], ["H", "2i", 0.5202, 0.0428, 0.2125], ["O", "2i", 0.1686, 0.1448, 0.1005], ["N", "2i", 0.2605, 0.0107, 0.9431], ["F", "2i", 0.1223, 0.6533, 0.5845], ["F", "2i", 0.2825, 0.1519, 0.4602], ["F", "2i", 0.3036, 0.292, 0.2607], ["F", "2i", 0.4307, 0.8208, 0.6225]], "relaxed_in": "r²SCAN+rVV10", "starting_structure": "a measured one from the Crystallography Open Database"}, "ground_state": {"method": "r²SCAN+rVV10", "program": "dft", "energy_above_hull_meV_per_atom": 253, "magnetic_order": "none"}, "notes_on_the_results": {"notes": ["Without the coupling, neither edge is a threefold level that lies clear of the other bands, so no split-off energy is given.", "The remaining notes are on the crystal's structure and ground state.", "Its volume ends 9% smaller than in the measured structure from which it began. The calculation leaves out thermal and zero-point expansion."]}, "run_times": {"this_property": ["r²SCAN single point, 2 runs (72 atoms): 14 s (18 k-points) and 15 s (72 k-points) on 16 vCPUs.", "r²SCAN single point with band energies, 2 runs (72 atoms, 18 k-points): 16 s (bands at 78 k-points) and 29 s (bands at 31 k-points) on 16 vCPUs.", "r²SCAN+SOC single point with band energies (72 atoms, 18 k-points, with a search for the band edges over many further k-points): 64 s on 16 vCPUs (Intel Xeon).", "Together these used 37 vCPU-minutes."]}}